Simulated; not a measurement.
{"formula": "Mn4Ta2O9", "space_group": "Cc", "property": "magnetic ordering temperature, exchange couplings and magnons", "method": {"name": "r²SCAN linear response, with a classical Monte Carlo", "program": "The DFT code and UppASD 6.0.2"}, "notes": ["These values belong to the calculated collinear order, which may well not be the real one, and another order would have others.", "The spins are turned slightly, with all the electrons free to relax, and the energy is mapped on E = −Σ J e·e over pairs of unit vectors, so a positive J favours parallel spins.", "The response leaves out the U with which the crystal was relaxed.", "The model leaves out anisotropy, which can hold a collinear order against a small gain.", "The Curie–Weiss temperature is much rougher than an ordering temperature, and can have the wrong sign where couplings compete.", "A coupling's neighbours are the number of such pairs that an atom of its first site has, on average.", "With the same couplings, quantum spins S would have mean-field and Curie–Weiss temperatures (S + 1)/S times as large as these classical ones.", "An element's sites are numbered as they come in the structure.", "The values leave out spin–orbit coupling.", "The remaining notes are on the crystal's structure and ground state.", "In our tests on oxides of divalent Mn or Ni, the gap in r²SCAN with a U was mostly too narrow, by up to 1.8 eV.", "r²SCAN+U can choose the wrong magnetic order, or give one to a crystal that really has none."], "caution": "Some of these results are doubtful; see the notes after them.", "values": {"neel_temperature_K": null, "mean_field_temperature_K": null, "curie_weiss_temperature_K": -260, "model_keeps_the_order": false, "magnon_bandwidth_meV": null, "mean_spins_with_what_they_induce_μB": {"Mn1": 4.97, "Mn2": 4.96, "Mn3": 4.95, "Mn4": 4.97}, "chief_couplings": [{"pair": "Mn1–Mn4", "distance_Å": 3.12, "neighbours": 1, "spins": "parallel", "J_meV": -8.8}, {"pair": "Mn1–Mn4", "distance_Å": 3.2, "neighbours": 1, "spins": "parallel", "J_meV": -3.4}, {"pair": "Mn1–Mn3", "distance_Å": 3.14, "neighbours": 1, "spins": "opposed", "J_meV": -3.5}, {"pair": "Mn1–Mn3", "distance_Å": 3.44, "neighbours": 1, "spins": "opposed", "J_meV": -13.7}, {"pair": "Mn1–Mn3", "distance_Å": 3.49, "neighbours": 1, "spins": "opposed", "J_meV": -11.9}, {"pair": "Mn1–Mn2", "distance_Å": 3.17, "neighbours": 1, "spins": "parallel", "J_meV": -4.8}, {"pair": "Mn1–Mn2", "distance_Å": 3.48, "neighbours": 1, "spins": "opposed", "J_meV": -11.6}, {"pair": "Mn2–Mn4", "distance_Å": 3.86, "neighbours": 1, "spins": "opposed", "J_meV": -8.1}, {"pair": "Mn2–Mn3", "distance_Å": 3.86, "neighbours": 1, "spins": "opposed", "J_meV": -8.2}, {"pair": "Mn3–Mn4", "distance_Å": 3.87, "neighbours": 1, "spins": "opposed", "J_meV": -7.1}]}, "structure": {"cell": {"a": 9.92, "b": 5.327, "c": 13.251, "beta": 92.79}, "sites": [["Mn", "4a", 0, -0.0058, 0], ["Mn", "4a", 0.0289, 0.0125, 0.2393], ["Mn", "4a", 0.2041, 0.4998, 0.5748], ["Mn", "4a", 0.372, 0.0146, 0.4094], ["Ta", "4a", 0.1578, 0.4838, 0.8413], ["Ta", "4a", 0.3209, 0.0086, 0.1664], ["O", "4a", 0.0317, 0.2047, 0.8692], ["O", "4a", 0.0776, 0.3527, 0.4581], ["O", "4a", 0.1455, 0.1301, 0.1074], ["O", "4a", 0.204, 0.3015, 0.716], ["O", "4a", 0.2377, 0.1903, 0.2981], ["O", "4a", 0.3024, 0.3596, 0.9237], ["O", "4a", 0.3579, 0.1878, 0.5515], ["O", "4a", 0.4056, 0.3137, 0.1335], ["O", "4a", 0.4686, 0.1135, 0.7604]], "relaxed_in": "r²SCAN+U (U = 1.7 eV on Mn)", "starting_structure": "a calculated one from the Materials Project"}, "ground_state": {"method": "r²SCAN+U", "program": "dft", "energy_above_hull_meV_per_atom": 15, "magnetic_order": "antiferromagnetic"}, "notes_on_the_results": {"notes": ["In this calculation it is an insulator.", "All of one atom's couplings add up to: Mn1 +16.6, Mn2 +33.5, Mn3 +60.1, Mn4 +10.5 meV. In such a sum each counts as positive where it favours this order. The model fades them out between 7 and 14 Å, and each sum is of the faded ones, though the chief couplings are given whole. Couplings that aren't listed change these sums markedly. In the model, parallel spins lie 49 meV per spin above this order, with the structure held.", "Cooled in UppASD, the model ends in a spiral or canted state, 0.44 meV per spin below this order. That gain is 2.8% of the cooled state's energy. In that state the Mn1–Mn4 pairs at 3.12 Å that are parallel in this order have a mean cosine of +0.22, and the Mn3–Mn4 pairs at 3.87 Å that are opposed in this order have a mean cosine of −0.53.", "In a classical Monte Carlo (UppASD) the cooled state orders at 68 K, against 138 K in mean field. Since that state isn't the collinear order that was calculated, neither of its temperatures is given as a value. Couplings from small turns may not hold so far from the calculated order, so they suggest only that turning some spins would lower it.", "The response is on a k-mesh of 81 points, with a smearing of 0.05 eV.", "For Cr, Mn, Fe and Ni, r²SCAN's couplings are usually too strong (judging by Alaei et al., arXiv:2504.15764). Classical spins order too low, which partly hides that in the temperature.", "The remaining notes are on the crystal's structure and ground state.", "The crystal lies 15 meV per atom above another structure of this formula, one from the Materials Project in space group P-3c1."]}, "run_times": {"this_property": ["r²SCAN single point (30 atoms, 50 k-points, spin-polarised, light settings): 21 s on 16 vCPUs (AMD EPYC).", "r²SCAN single point with exchange couplings (30 atoms, 81 k-points, spin-polarised): 23 min on 16 vCPUs (Intel Xeon).", "UppASD, classical Heisenberg Monte Carlo temperature scan with the model's ground state (8 spins and 1,006 couplings per cell, supercells of some thousands of spins): 2.6 min on 2 vCPUs (AMD EPYC).", "Together these used 6.2 vCPU-hours."]}}